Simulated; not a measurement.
{"formula": "BiTe2Br4", "space_group": "P-1", "property": "effective masses", "method": {"name": "r²SCAN+rVV10 without spin–orbit coupling or phonons, as the bare bands' conductivity masses, averaged over each edge's carriers at 300 K", "program": "The DFT code and BoltzTraP2 26.3.1", "known_error": "We have no test on bands as narrow as its holes', whose masses depend strongly on the functional, and whose real carriers often hop as small polarons, while in our tests the electrons' masses of 12 semiconductors were 8% off HSE06's."}, "notes": ["A carrier's mass is the harmonic mean over directions.", "The distance to the next band is the least at one k-point, among the states within 0.1 eV of the edge.", "Coordinates of k are in the reciprocal axes of the conventional cell."], "caution": "The crystal's structure or ground state is in some doubt; see the notes after the results.", "values": {"electron_mass_mₑ": 2.0, "electron_masses_by_direction_mₑ": {"at 15° from a": 1.1, "at 16° from the normal to the ab plane": 1.8, "at 2° from the normal to the ac plane": 21}, "electron_density_of_states_mass_mₑ": 2.6, "effective_density_of_conduction_states_at_300_K_per_cm3": 1e+20, "conduction_bottom_at": "zone-boundary point k = (0.5, 0, 0)", "distance_to_the_next_conduction_band_eV": 0.99, "hole_mass_mₑ": 4.1, "hole_masses_by_direction_mₑ": {"at 16° from [11−1]": 2.5, "at 20° from [011]": 5.3, "at 16° from [1−11]": 7.0}, "hole_density_of_states_mass_mₑ": 6.8, "effective_density_of_valence_states_at_300_K_per_cm3": 4.5e+20, "valence_top_at": "near k = (0.32, 0.25, −0.38)", "distance_to_the_next_valence_band_eV": 0.01}, "structure": {"cell": {"a": 7.179, "b": 7.677, "c": 9.169, "alpha": 93.23, "beta": 102.15, "gamma": 93.12}, "sites": [["Bi", "2i", 0.2156, 0.4068, 0.3854], ["Te", "2i", 0.2676, 0.8679, 0.0112], ["Te", "2i", 0.3878, 0.0459, 0.7999], ["Br", "2i", 0.0556, 0.0654, 0.3215], ["Br", "2i", 0.1337, 0.4452, 0.7052], ["Br", "2i", 0.2966, 0.4149, 0.113], ["Br", "2i", 0.4288, 0.7533, 0.4629]], "relaxed_in": "r²SCAN+rVV10", "starting_structure": "a calculated one from the Materials Project"}, "ground_state": {"method": "r²SCAN+rVV10", "program": "dft", "energy_above_hull_meV_per_atom": 18, "magnetic_order": "none"}, "notes_on_the_results": {"notes": ["The valence band comes within 0.02 eV of its top at the zone-boundary point k = (0.5, 0, 0) too.", "The remaining notes are on the crystal's structure and ground state.", "Spin–orbit coupling narrows the gap in r²SCAN+rVV10 little, if at all. In our tests on such compounds of Pb, Bi or Po, that gap was typically 20 to 30% narrower than HSE06's, which may itself be too wide."]}, "run_times": {"this_property": ["r²SCAN+rVV10 single point with band energies, 5 runs (14 atoms, 24 k-points): from 14 s (bands at 61 k-points) to 29 s (bands at 320 k-points) on 16 vCPUs (AMD EPYC), summing to 1.9 min.", "r²SCAN+rVV10 single point with band energies (14 atoms, 24 k-points, bands at 1 k-point): 20 s on 4 vCPUs (AMD EPYC).", "BoltzTraP2, band interpolation and Boltzmann transport (14 atoms, 5 bands, 574 irreducible k-points): 5 s on 4 vCPUs (AMD EPYC).", "Together these used 31 vCPU-minutes."]}}